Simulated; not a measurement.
{"formula": "Rh2CuSn", "space_group": "Fm-3m", "property": "surface energy and work function", "of": {"face": "(1 1 1)", "termination": "half a plane of Cu, with Rh at 0.89 Å beneath it as cut"}, "method": {"name": "r²SCAN on a slab", "program": "dft", "known_error": "In our r²SCAN tests, work functions were 0.2 eV too low on average and up to 0.7 (37 faces of 16 crystals), and five elements' mean surface energies within 21% of measurement; compounds' are untested."}, "notes": ["The surface stress is rough: in our test on one face of a metal, it went from 0.8 to 1.9 N/m with the mesh and the thickness.", "The cut leaves half of one plane on each side, and a face that ends in a whole plane can have very different values.", "The cut breaks 24.4 Rh–Cu (2.66 Å), 18.3 Cu–Sn (3.08 Å), 18.3 Rh–Rh (3.08 Å) and 12.2 Rh–Sn (2.66 Å) bonds per nm², for the two new faces together.", "The slab is bare and stoichiometric. A learned potential (PET-OMat) chose its cut and starting positions, from which r²SCAN relaxed it. A reconstruction may have been missed, and no other thickness was tried.", "The values leave out spin–orbit coupling."], "values": {"surface_energy_J_per_m2": 1.97, "work_function_eV": 4.53, "tensile_surface_stress_averaged_over_directions_N_per_m": 0.9, "outer_atoms_move_out_from_slab_middle_A": {"Cu": -0.2}}, "structure": {"cell": {"a": 6.154}, "sites": [["Rh", "8c", 0.25, 0.25, 0.25], ["Cu", "4a", 0, 0, 0], ["Sn", "4b", 0.5, 0.5, 0.5]], "relaxed_in": "r²SCAN", "starting_structure": "a measured one from the Crystallography Open Database", "slab": {"atoms": 32, "thickness_A": 14.2, "surface_cell": {"a": 4.35, "b": 7.54, "gamma": 90.0}}}, "ground_state": {"method": "r²SCAN", "program": "dft", "energy_above_hull_meV_per_atom": 0, "magnetic_order": "none"}, "notes_on_the_results": {"notes": ["Another cut of this face gives 2.0 J/m², as the mean of its two sides."]}, "run_times": {"this_property": ["The learned potential PET-OMat, first guess at the structure, which DFT may not use (4 atoms): 8 s on 4 vCPUs (AMD EPYC).", "The learned potential PET-OMat, screening and relaxations of candidate slabs, 3 runs (at most 112 atoms): from 17 s (1 face) to 59 s (8 faces) on 16 vCPUs (Intel Xeon), summing to 1.9 min.", "r²SCAN relaxation in a fixed cell, 6 runs (cell with vacuum): from 17 s (16 atoms, 81 k-points, 5 steps) to 67 s (40 atoms, 36 k-points, 5 steps) on 16 vCPUs, summing to 3.7 min.", "r²SCAN single point, 6 runs: from 24 s (20 atoms, 169 k-points, cell with vacuum) to 62 s (40 atoms, 81 k-points, cell with vacuum) on 16 vCPUs (AMD EPYC), summing to 4.7 min.", "r²SCAN single point, 5 runs: from 27 s (4 atoms, 3,718 k-points) to 50 s (8 atoms, 1,782 k-points) on 4 vCPUs (AMD EPYC), summing to 3.1 min.", "Together these used 3.0 vCPU-hours.", "These runs were for 6 cuts of its faces together."]}}